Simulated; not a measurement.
{"formula": "Tl2CdBr2Cl2", "space_group": "Ama2", "property": "effective masses", "method": {"name": "r²SCAN+rVV10 without spin–orbit coupling or phonons, as the bare bands' conductivity masses, averaged over each edge's carriers at 300 K", "program": "The DFT code and BoltzTraP2 26.3.1", "known_error": "Without spin–orbit coupling, masses in compounds of Tl, Pb, Bi, Po or At can be far off, and in our tests on two lead chalcogenides were about four times the measured ones or more."}, "notes": ["A carrier's mass is the harmonic mean over directions.", "The distance to the next band is the least at one k-point, among the states within 0.1 eV of the edge.", "Spin–orbit coupling on its heavy atoms can change the masses markedly.", "Coordinates of k are in the reciprocal axes of the conventional cell.", "The remaining notes are on the crystal's structure and ground state.", "Without spin–orbit coupling, the gap in r²SCAN+rVV10 of a halide of Tl or Pb is typically about 10% too narrow.", "With spin–orbit coupling a gap in r²SCAN+rVV10 is usually too narrow, so it needn't be nearer the real one than the gap without."], "structure": {"cell": {"a": 10.73, "b": 10.354, "c": 7.835}, "sites": [["Tl", "4a", 0, 0, 0], ["Tl", "4b", 0.25, 0.219, 0.4659], ["Cd", "4b", 0.25, 0.2908, 0.9713], ["Br", "8c", 0.0459, 0.2987, 0.1505], ["Cl", "4b", 0.25, 0.0787, 0.8152], ["Cl", "4b", 0.25, 0.4656, 0.7544]], "relaxed_in": "r²SCAN+rVV10", "starting_structure": "a calculated one, made by putting other elements into a structure from the Materials Project or the Crystallography Open Database and relaxing it with the learned potential PET-OMat"}, "values": {"electron_mass_mₑ": 1.1, "electron_masses_by_direction_mₑ": {"along c": 0.79, "along b": 0.91, "along a": 2.9}, "electron_density_of_states_mass_mₑ": 1.1, "effective_density_of_conduction_states_at_300_K_per_cm3": 2.9e+19, "conduction_bottom_at": "zone-boundary point k = (0, 1, 0)", "distance_to_the_next_conduction_band_eV": 0.01, "hole_mass_mₑ": 0.95, "hole_masses_by_direction_mₑ": {"along c": 0.8, "along b": 0.88, "along a": 1.3}, "hole_density_of_states_mass_mₑ": 0.91, "effective_density_of_valence_states_at_300_K_per_cm3": 2.2e+19, "valence_top_at": "zone-boundary point k = (0, 1, 0)", "distance_to_the_next_valence_band_eV": 0.15}, "ground_state": {"method": "r²SCAN+rVV10", "program": "dft", "energy_above_hull_meV_per_atom": 49, "magnetic_order": "none"}, "run_times": {"this_property": ["r²SCAN+rVV10 single point with band energies, 5 runs (14 atoms, 32 k-points): from 6 s (bands at 32 k-points) to 27 s (bands at 320 k-points) on 16 vCPUs (AMD EPYC), summing to 94 s.", "BoltzTraP2, band interpolation and Boltzmann transport (14 atoms, 4 bands, 400 irreducible k-points): 3 s on 4 vCPUs (AMD EPYC).", "Together these used 25 vCPU-minutes."]}}